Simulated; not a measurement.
{"formula": "Eu2Mn5Al12", "space_group": "R-3m", "property": "dilute substitutional solute", "of": {"solute": "Cu"}, "method": {"name": "r²SCAN supercell, relaxed in a fixed cell and corrected for its strain", "program": "dft", "known_error": "In pure non-magnetic metals, plain r²SCAN missed 22 measured heats of solution by 0.13 eV on average and up to 0.5, 32 changes of volume by 0.6 Å³ and up to 3.8, with transition metals' the worst, and 18 bindings with a vacancy by 0.07 eV and up to 0.2, and all three heats at saturation were 0.3 to 0.7 eV too high; no compound was checked; no magnet was checked in this functional."}, "notes": ["An element's sites are numbered in the order in which the structure lists them.", "The remaining notes are on the crystal's structure and ground state.", "r²SCAN puts Eu's filled 4f levels too high, which narrows the gap of a compound of divalent Eu or closes it, and its volume can be 5% too small.", "r²SCAN can give a metal moments that are too large, or that the real one lacks, and can choose the wrong order."], "caution": "Some of these results are doubtful; see the notes after them.", "structure": {"cell": {"a": 9.122, "c": 13.348}, "sites": [["Eu", "6c", 0, 0, 0.3459], ["Mn", "6c", 0, 0, 0.0989], ["Mn", "9d", 0.5, 0, 0.5], ["Al", "18f", 0.285, 0, 0], ["Al", "18h", 0.1574, 0.8426, 0.1827]], "relaxed_in": "r²SCAN", "starting_structure": "a calculated one from the Materials Project"}, "values": {"replaces": "Mn", "site": ["Mn", "9d", 0.5, 0, 0.5], "heat_of_solution_from_its_element_eV": -0.32, "chemical_potential_of_the_replaced_atom_for_that_heat_from_its_element_eV": -0.49, "heat_of_solution_at_saturation_eV": 0.24, "change_of_volume_Å3_per_solute_atom": -2.2}, "ground_state": {"method": "r²SCAN", "program": "dft", "energy_above_hull_meV_per_atom": 19, "magnetic_order": "ferrimagnetic", "kind_of_order_is_decided_in_this_method": false}, "notes_on_the_results": {"notes": ["One atom of Cu took the place of one of Mn or Al or Eu in a ferrimagnetic supercell of 76 atoms that repeats every 11.4 Å, and the atoms were relaxed in the fixed cell. Each of eight unlike sites was calculated.", "Its heat of solution on Mn2 is −0.32 eV, counted from fcc Cu (space group Fm-3m), so dissolving it gives off heat. That is for the growth of the host that favours the solute most, with a chemical potential, counted from the element at 0 K, of −0.49 eV for Mn, in equilibrium with solid Mn₃Al₅ from Alexandria and solid MnAl from the Materials Project. The heat would be −0.17 eV on Mn1, −0.12 eV on Al1, −0.10 eV on Al2, 0.01 eV on Al2, 0.09 eV on Mn1, 2.03 eV on Eu and 2.07 eV on Eu, in the growth that favours each. At saturation the heat on Mn2 is 0.24 eV, with chemical potentials, counted from the elements at 0 K, of −0.57 eV for Cu and −0.49 eV for Mn, in equilibrium with solid EuAl₂ from the Materials Project, solid Mn₃Al₅ from Alexandria, solid MnAl from the Materials Project and solid EuCu₂Al₅ from Alexandria. That heat depends on how stable solid Mn₃Al₅ and solid EuCu₂Al₅ really are, for which only a predicted structure was used. The higher the heat at saturation, the less dissolves.", "With the Cu on Mn2, relaxing moves the nearest atoms: 8 Al by 0.01 Å outwards on average; 2 Mn by 0.01 Å outwards on average. The Cu ends 0.03 Å off the site, and as nearest neighbours has 8 Al at 2.58 to 2.62 Å and 2 Mn at 2.75 to 2.84 Å. By the cell's stress and the host's bulk modulus, each atom of Cu would shrink the crystal by 2.2 Å³, or 13% of a mean atom's volume. The Cu has next to no moment. It changes the crystal's net moment by −2.80 μB.", "On Mn1 the Cu would change the volume by +0.2 Å³, and has 4 Mn at 2.68 to 2.74 Å, 9 Al at 2.71 to 2.96 Å and 1 Eu at 3.21 Å. On Al1 it would change the volume by −2.3 Å³, and has 6 Al at 2.50 to 2.73 Å and 4 Mn at 2.65 to 2.96 Å. On Al2 it would change the volume by −2.7 Å³, and has 3 Mn at 2.61 to 2.81 Å and 6 Al at 2.68 to 2.74 Å. On Al2 it would change the volume by −2.1 Å³, and has 3 Mn at 2.63 to 2.91 Å and 6 Al at 2.64 to 2.77 Å. On Eu it would change the volume by −6.8 Å³, ends 1.04 Å off the site, and has 1 Mn at 2.42 Å and 3 Al at 2.61 Å.", "No site between the atoms was calculated. Each cell was relaxed again after the Cu had been pushed 0.3 Å off its place, so that no symmetry could hold it. That lowered the cell's energy by 0.18 eV for the lone Cu on Eu, and the results above are for that form. A lower form may still have been missed. Zero-point motion and the entropy of vibrations are left out.", "The remaining notes are on the crystal's structure and ground state.", "The magnetic order is undecided, since the lowest states are too close to rank with confidence.", "In its magnetic order, a distortion shifts atoms by up to 0.08 Å, which is averaged out in the structure that is given."]}, "run_times": {"this_property": ["Choice of a supercell: 3 s on 16 vCPUs (AMD EPYC).", "r²SCAN single point, 30 runs (spin-polarised): from 34 s (19 atoms, 500 k-points) to 13 min (76 atoms, 5×5×5 k-mesh) on 16 vCPUs (Intel Xeon), summing to 1.9 h.", "r²SCAN relaxation in a fixed cell, 25 runs (76 atoms, 3×3×3 k-mesh, spin-polarised): from 1.8 min (5 steps) to 9.4 min (10 steps) on 16 vCPUs (Intel Xeon), summing to 1.9 h.", "Together these used 61 vCPU-hours.", "Its runs, timed or not, include those on the perfect crystal, but not any shared ones behind its elements' energies and its competing phases."]}}